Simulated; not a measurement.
{"formula": "Sr3Ga2O6", "space_group": "I4/mmm", "property": "large polarons", "method": {"name": "r²SCAN, by Fröhlich's model and Feynman's solution of it, from the band masses, the Born charges and the vibrations at Γ", "program": "dft", "known_error": "In our tests on six simple semiconductors and halides, the electrons' coupling lay within 20% of the value that follows from measurements in five (listed by Devreese, arXiv:cond-mat/0004497) and was half of it in CuCl (whose measured phonon we took from memory), and holes, edges of d or f bands and compounds of Pb, Bi or Po weren't tested."}, "notes": ["Masses are in electron masses, at the polar phonons' energy from each band edge, and α is the Fröhlich coupling. The model leaves out short-range forces, which can trap a carrier whatever its α.", "Here k is in the reciprocal vectors of the cell that is given.", "The remaining notes are on the crystal's structure and ground state.", "The gap in r²SCAN is typically 20 to 30% too narrow, by our tests."], "structure": {"cell": {"a": 3.851, "c": 20.17}, "sites": [["Sr", "2a", 0, 0, 0], ["Sr", "4e", 0, 0, 0.1817], ["Ga", "4e", 0, 0, 0.3961], ["O", "4e", 0, 0, 0.3037], ["O", "8g", 0, 0.5, 0.0845]], "relaxed_in": "r²SCAN", "starting_structure": "a calculated one from the Open Quantum Materials Database"}, "values": {"electron_frohlich_coupling": 1.94, "electron_polaron_binding_meV": 118, "electron_polaron_mass_m_e": 0.6, "hole_frohlich_coupling": null, "hole_polaron_binding_meV": null, "hole_polaron_mass_m_e": null, "mean_longitudinal_polar_phonon_meV": 60}, "ground_state": {"method": "r²SCAN", "program": "dft", "energy_above_hull_meV_per_atom": 16, "magnetic_order": "none"}, "notes_on_the_results": {"notes": ["ε∞ is 3.80 and ε₀ is 15.3, and 1/ε∞ − 1/ε₀, as a mean over directions, is 0.197. The longitudinal polar modes that screen most lie between 31 and 84 meV.", "Electrons, at Γ: the conductivity mass is 0.41, and α uses ⟨√m⟩² = 0.41. Summed over the polar modes, α is 1.94, and with a mean phonon of 59 meV the length √(ħ/2mω) is 12.5 Å. The polaron is bound by 118 meV, and its mass is 0.60.", "Holes, at the zone-boundary point k = (0.5, 0.5, 0.5): by our interpolation, one of their bands is flat, or curves the other way, in some direction, so no mass is given, and the model isn't applied.", "Each band within 0.12 eV of an edge is calculated out to 0.4 Å⁻¹ from it, and interpolated smoothly between the calculated directions. The conductivity mass is from the carriers' mean squared speed in those bands, by Boltzmann's weights. Their kT is set to two fifths of the phonons' energy, so that a parabolic band's current would be carried at that energy.", "For the coupling and the range of masses, a band is taken as a parabola in each direction, which understates α and the polaron's mass where it flattens further out. Where it doesn't reach the phonons' energy, the parabola is fitted where it comes nearest to that, and is rough. In the coupling, a split-off band counts by its Boltzmann factor at 300 K, or is left out if it's over 0.04 eV away and flat in some direction. A polaron's mass is the conductivity mass times the factor that Feynman's whole solution gives for the ellipsoid that best fits its band."]}, "run_times": {"this_property": ["r²SCAN DFPT Γ-point phonons, permittivity and Born charges with their ground state (11 atoms, 100 k-points, 240-point k-mesh for the field's response in a reduced basis): 3.2 min on 16 vCPUs (AMD EPYC).", "r²SCAN single point with band energies, 3 runs (11 atoms, 72 k-points): from 7 s (bands at 49 k-points) to 36 s (bands at 169 k-points) on 4 vCPUs, summing to 54 s.", "Together these used 54 vCPU-minutes."]}}